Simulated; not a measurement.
{"material": "amorphous Zr₀.₈La₀.₂O₁.₃₈N₀.₃₅ on GaN", "family": "amorphous insulators on GaN and silicon carbide", "design": {"channel": "GaN", "host": "Zr", "guest": "La", "share": 0.2, "nitrogen": 0.2}, "what": "one periodic stack of amorphous Zr₀.₈La₀.₂O₁.₃₈N₀.₃₅ and GaN(0001), with two interfaces", "formula": "Ga120La8Zr32H18N136O61", "method": "Quenched from the melt with the learned potential PET-MAD, and partly relaxed in r²SCAN with the channel's inner planes held. The barriers use this stack's line-up, HSE06 edges for the channel, and dielectric-dependent PBE0 edges for the vibrating glass. The channel is two mirrored halves, whose backs are capped with hydrogen and face each other across a gap.", "check_against_measurements": {"summary": "Barriers for holes were compared with 18 photoemission values from three groups, mostly of simple oxides on GaN. A change of insulator within one group's values was 0.63 eV off, against 1.03 eV for predicting no change, but among the metal oxides alone it was hardly better than predicting no change. Barriers for electrons failed the same check (1.6 eV off, no better than no change), and oxynitrides, the interface's own dipole and the other properties are unchecked.", "properties": {"barrier for holes": {"bar": "missed, with an error in a change of 0.63 eV, where 0.5 was allowed and predicting no change gives 1.03", "least_change_taken_as_resolved": "0.65 eV"}}, "failed": {"barrier for electrons": "an error in a change of 1.63 eV, against a bar of 0.50 and 1.60 for predicting no change"}}, "known_limit": "Against 12 measured cases on GaN and SiC, ten of this method's conduction edges were within about 0.8 eV, as often high as low. MgO's was about 3 eV too low, and that of an oxide of Al and Ti 1.5 eV too high. So a change in the barrier for electrons between insulators was no better than predicting none.", "caveats": ["By our own rule, a cell is partly crystallised if its cations' strongest Bragg peak is over half a perfect crystal's. Glassy ones have 0.15 to 0.4 of it, and some lie between.", "The hybrid's gaps of these glasses can miss those of real films by about 2 eV either way. Silica's is 9.9 eV against a measured 8.9 (Afanas'ev and Stesmans, 2000), and MgO's barriers on GaN are 2.3 eV for holes and 0.1 for electrons, against a measured 1.2 and 2.8 (Supardan and colleagues, 2019)."], "against_photoemission": "This very pair wasn't compared. In the check's ZrO₂ on GaN, the insulator's conduction edge over the channel's valence edge is 0.32 eV below one group's measured value, and the barrier for holes is 0.75 eV above one group's measured value. Nitrogen moves the valence edge, and this design may miss by another amount.", "quench_ps": 13.8, "partly_crystallised": false, "strongest_bragg_peak_of_the_cations": 0.285, "barriers_ev": {"electrons": 1.147, "holes": -0.174}, "r2scan_gap_at_one_k_point_ev": 1.959, "largest_force_left_ev_angstrom": 0.078, "structure_from_learned_potential": {"lattice_angstrom": [[9.567, 5.524, 0.0], [-9.567, 5.524, 0.0], [0.0, 0.0, 46.181]], "sites_fractional": [["Ga", 0.0034, 0.4975, 0.6088], ["Ga", 0.1674, 0.8297, 0.6065], ["Ga", 0.0051, 0.998, 0.6088], ["Ga", 0.1687, 0.3324, 0.6088], ["Ga", 0.3376, 0.67, 0.6115], ["Ga", 0.333, 0.164, 0.6087], ["Ga", 0.5005, 0.4979, 0.6064], ["Ga", 0.6693, 0.8323, 0.6069], ["Ga", 0.5007, 0.9993, 0.5986], ["Ga", 0.6691, 0.3331, 0.6058], ["Ga", 0.8357, 0.6651, 0.6042], ["Ga", 0.8384, 0.1629, 0.6065], ["N", 0.1702, 0.6638, 0.5946], ["N", 0.3343, 0.0006, 0.5929], ["N", 0.1691, 0.1665, 0.5941], ["N", 0.3342, 0.5019, 0.5952], ["N", 0.5017, 0.832, 0.5937], ["N", 0.4996, 0.329, 0.5935], ["N", 0.6655, 0.6644, 0.5927], ["N", 0.8372, 0.997, 0.5933], ["N", 0.6708, 0.1656, 0.5933], ["N", 0.8379, 0.498, 0.5929], ["N", 0.0031, 0.8327, 0.5927], ["N", 0.0032, 0.3315, 0.5937], ["Ga", 0.1672, 0.6656, 0.5521], ["Ga", 0.3312, 0.0005, 0.5502], ["Ga", 0.1666, 0.1669, 0.5518], ["Ga", 0.3327, 0.5002, 0.5522], ["Ga", 0.4996, 0.8301, 0.5506], ["Ga", 0.4992, 0.3324, 0.5512], ["Ga", 0.6661, 0.6661, 0.5507], ["Ga", 0.8345, 0.9995, 0.5513], ["Ga", 0.6693, 0.1685, 0.5501], ["Ga", 0.8351, 0.5001, 0.5509], ["Ga", 0.0006, 0.8341, 0.5509], ["Ga", 0.0014, 0.3339, 0.5515], ["N", 0.0, 0.5, 0.5375], ["N", 0.1667, 0.8333, 0.5375], ["N", 0.0, 0.0, 0.5375], ["N", 0.1667, 0.3333, 0.5375], ["N", 0.3333, 0.6667, 0.5375], ["N", 0.3333, 0.1667, 0.5375], ["N", 0.5, 0.5, 0.5375], ["N", 0.6667, 0.8333, 0.5375], ["N", 0.5, 0.0, 0.5375], ["N", 0.6667, 0.3333, 0.5375], ["N", 0.8333, 0.6667, 0.5375], ["N", 0.8333, 0.1667, 0.5375], ["Ga", 0.0, 0.5, 0.4951], ["Ga", 0.1667, 0.8333, 0.4951], ["Ga", 0.0, 0.0, 0.4951], ["Ga", 0.1667, 0.3333, 0.4951], ["Ga", 0.3333, 0.6667, 0.4951], ["Ga", 0.3333, 0.1667, 0.4951], ["Ga", 0.5, 0.5, 0.4951], ["Ga", 0.6667, 0.8333, 0.4951], ["Ga", 0.5, 0.0, 0.4951], ["Ga", 0.6667, 0.3333, 0.4951], ["Ga", 0.8333, 0.6667, 0.4951], ["Ga", 0.8333, 0.1667, 0.4951], ["N", 0.1667, 0.6667, 0.4812], ["N", 0.3333, 1.0, 0.4812], ["N", 0.1667, 0.1667, 0.4812], ["N", 0.3333, 0.5, 0.4812], ["N", 0.5, 0.8333, 0.4812], ["N", 0.5, 0.3333, 0.4812], ["N", 0.6667, 0.6667, 0.4812], ["N", 0.8333, 1.0, 0.4812], ["N", 0.6667, 0.1667, 0.4812], ["N", 0.8333, 0.5, 0.4812], ["N", 0.0, 0.8333, 0.4812], ["N", 1.0, 0.3333, 0.4812], ["Ga", 0.1667, 0.6667, 0.4388], ["Ga", 0.3333, 1.0, 0.4388], ["Ga", 0.1667, 0.1667, 0.4388], ["Ga", 0.3333, 0.5, 0.4388], ["Ga", 0.5, 0.8333, 0.4388], ["Ga", 0.5, 0.3333, 0.4388], ["Ga", 0.6667, 0.6667, 0.4388], ["Ga", 0.8333, 1.0, 0.4388], ["Ga", 0.6667, 0.1667, 0.4388], ["Ga", 0.8333, 0.5, 0.4388], ["Ga", 0.0, 0.8333, 0.4388], ["Ga", 1.0, 0.3333, 0.4388], ["N", 0.0, 0.5, 0.425], ["N", 0.1667, 0.8333, 0.425], ["N", 0.0, 0.0, 0.425], ["N", 0.1667, 0.3333, 0.425], ["N", 0.3333, 0.6667, 0.425], ["N", 0.3333, 0.1667, 0.425], ["N", 0.5, 0.5, 0.425], ["N", 0.6667, 0.8333, 0.425], ["N", 0.5, 0.0, 0.425], ["N", 0.6667, 0.3333, 0.425], ["N", 0.8333, 0.6667, 0.425], ["N", 0.8333, 0.1667, 0.425], ["Ga", 0.0, 0.5, 0.3826], ["Ga", 0.1667, 0.8333, 0.3826], ["Ga", 0.0, 0.0, 0.3826], ["Ga", 0.1667, 0.3333, 0.3826], ["Ga", 0.3333, 0.6667, 0.3826], ["Ga", 0.3333, 0.1667, 0.3826], ["Ga", 0.5, 0.5, 0.3826], ["Ga", 0.6667, 0.8333, 0.3826], ["Ga", 0.5, 0.0, 0.3826], ["Ga", 0.6667, 0.3333, 0.3826], ["Ga", 0.8333, 0.6667, 0.3826], ["Ga", 0.8333, 0.1667, 0.3826], ["N", 0.1667, 0.6667, 0.3687], ["N", 0.3333, 1.0, 0.3687], ["N", 0.1667, 0.1667, 0.3687], ["N", 0.3333, 0.5, 0.3687], ["N", 0.5, 0.8333, 0.3687], ["N", 0.5, 0.3333, 0.3687], ["N", 0.6667, 0.6667, 0.3687], ["N", 0.8333, 1.0, 0.3687], ["N", 0.6667, 0.1667, 0.3687], ["N", 0.8333, 0.5, 0.3687], ["N", 0.0, 0.8333, 0.3687], ["N", 1.0, 0.3333, 0.3687], ["H", 0.3333, 1.0, 0.3467], ["H", 0.1667, 0.1667, 0.3467], ["H", 0.3333, 0.5, 0.3467], ["H", 0.5, 0.8333, 0.3467], ["H", 0.6667, 0.6667, 0.3467], ["H", 0.6667, 0.1667, 0.3467], ["H", 0.8333, 0.5, 0.3467], ["H", 0.0, 0.8333, 0.3467], ["H", 1.0, 0.3333, 0.3467], ["Ga", 0.9974, 0.4977, 0.0029], ["Ga", 0.1618, 0.8341, 0.0005], ["Ga", 0.9946, 0.0031, 0.0024], ["Ga", 0.1689, 0.3372, 0.0022], ["Ga", 0.329, 0.6697, 0.9984], ["Ga", 0.3192, 0.1583, 0.9983], ["Ga", 0.4982, 0.4979, 0.9994], ["Ga", 0.6617, 0.8366, 0.9988], ["Ga", 0.4971, 0.0009, 0.0009], ["Ga", 0.66, 0.3309, 0.0009], ["Ga", 0.8316, 0.6692, 0.008], ["Ga", 0.8343, 0.1694, 0.9947], ["N", 0.1628, 0.667, 0.0142], ["N", 0.3286, 0.9982, 0.0142], ["N", 0.1625, 0.1684, 0.015], ["N", 0.3357, 0.5062, 0.0138], ["N", 0.4943, 0.8326, 0.0142], ["N", 0.4915, 0.3277, 0.0129], ["N", 0.6632, 0.668, 0.0134], ["N", 0.827, 0.0041, 0.0136], ["N", 0.669, 0.1683, 0.0126], ["N", 0.8283, 0.499, 0.0143], ["N", 0.9974, 0.8362, 0.0154], ["N", 0.9969, 0.3304, 0.0137], ["Ga", 0.1677, 0.6674, 0.0564], ["Ga", 0.3333, 0.0002, 0.0562], ["Ga", 0.1671, 0.1671, 0.0568], ["Ga", 0.3339, 0.5017, 0.0561], ["Ga", 0.4989, 0.833, 0.056], ["Ga", 0.498, 0.332, 0.0557], ["Ga", 0.664, 0.6672, 0.0568], ["Ga", 0.8318, 0.0013, 0.0557], ["Ga", 0.668, 0.1661, 0.0555], ["Ga", 0.8326, 0.4983, 0.0575], ["Ga", 0.0018, 0.8354, 0.0577], ["Ga", 0.9988, 0.331, 0.0562], ["N", 0.0, 0.5, 0.0701], ["N", 0.1667, 0.8333, 0.0701], ["N", 0.0, 0.0, 0.0701], ["N", 0.1667, 0.3333, 0.0701], ["N", 0.3333, 0.6667, 0.0701], ["N", 0.3333, 0.1667, 0.0701], ["N", 0.5, 0.5, 0.0701], ["N", 0.6667, 0.8333, 0.0701], ["N", 0.5, 0.0, 0.0701], ["N", 0.6667, 0.3333, 0.0701], ["N", 0.8333, 0.6667, 0.0701], ["N", 0.8333, 0.1667, 0.0701], ["Ga", 0.0, 0.5, 0.1125], ["Ga", 0.1667, 0.8333, 0.1125], ["Ga", 0.0, 0.0, 0.1125], ["Ga", 0.1667, 0.3333, 0.1125], ["Ga", 0.3333, 0.6667, 0.1125], ["Ga", 0.3333, 0.1667, 0.1125], ["Ga", 0.5, 0.5, 0.1125], ["Ga", 0.6667, 0.8333, 0.1125], ["Ga", 0.5, 0.0, 0.1125], ["Ga", 0.6667, 0.3333, 0.1125], ["Ga", 0.8333, 0.6667, 0.1125], ["Ga", 0.8333, 0.1667, 0.1125], ["N", 0.1667, 0.6667, 0.1263], ["N", 0.3333, 1.0, 0.1263], ["N", 0.1667, 0.1667, 0.1263], ["N", 0.3333, 0.5, 0.1263], ["N", 0.5, 0.8333, 0.1263], ["N", 0.5, 0.3333, 0.1263], ["N", 0.6667, 0.6667, 0.1263], ["N", 0.8333, 1.0, 0.1263], ["N", 0.6667, 0.1667, 0.1263], ["N", 0.8333, 0.5, 0.1263], ["N", 0.0, 0.8333, 0.1263], ["N", 1.0, 0.3333, 0.1263], ["Ga", 0.1667, 0.6667, 0.1687], ["Ga", 0.3333, 1.0, 0.1687], ["Ga", 0.1667, 0.1667, 0.1687], ["Ga", 0.3333, 0.5, 0.1687], ["Ga", 0.5, 0.8333, 0.1687], ["Ga", 0.5, 0.3333, 0.1687], ["Ga", 0.6667, 0.6667, 0.1687], ["Ga", 0.8333, 1.0, 0.1687], ["Ga", 0.6667, 0.1667, 0.1687], ["Ga", 0.8333, 0.5, 0.1687], ["Ga", 0.0, 0.8333, 0.1687], ["Ga", 1.0, 0.3333, 0.1687], ["N", 0.0, 0.5, 0.1826], ["N", 0.1667, 0.8333, 0.1826], ["N", 0.0, 0.0, 0.1826], ["N", 0.1667, 0.3333, 0.1826], ["N", 0.3333, 0.6667, 0.1826], ["N", 0.3333, 0.1667, 0.1826], ["N", 0.5, 0.5, 0.1826], ["N", 0.6667, 0.8333, 0.1826], ["N", 0.5, 0.0, 0.1826], ["N", 0.6667, 0.3333, 0.1826], ["N", 0.8333, 0.6667, 0.1826], ["N", 0.8333, 0.1667, 0.1826], ["Ga", 0.0, 0.5, 0.225], ["Ga", 0.1667, 0.8333, 0.225], ["Ga", 0.0, 0.0, 0.225], ["Ga", 0.1667, 0.3333, 0.225], ["Ga", 0.3333, 0.6667, 0.225], ["Ga", 0.3333, 0.1667, 0.225], ["Ga", 0.5, 0.5, 0.225], ["Ga", 0.6667, 0.8333, 0.225], ["Ga", 0.5, 0.0, 0.225], ["Ga", 0.6667, 0.3333, 0.225], ["Ga", 0.8333, 0.6667, 0.225], ["Ga", 0.8333, 0.1667, 0.225], ["N", 0.1667, 0.6667, 0.2388], ["N", 0.3333, 1.0, 0.2388], ["N", 0.1667, 0.1667, 0.2388], ["N", 0.3333, 0.5, 0.2388], ["N", 0.5, 0.8333, 0.2388], ["N", 0.5, 0.3333, 0.2388], ["N", 0.6667, 0.6667, 0.2388], ["N", 0.8333, 1.0, 0.2388], ["N", 0.6667, 0.1667, 0.2388], ["N", 0.8333, 0.5, 0.2388], ["N", 0.0, 0.8333, 0.2388], ["N", 1.0, 0.3333, 0.2388], ["H", 0.3333, 1.0, 0.2609], ["H", 0.1667, 0.1667, 0.2609], ["H", 0.3333, 0.5, 0.2609], ["H", 0.5, 0.8333, 0.2609], ["H", 0.6667, 0.6667, 0.2609], ["H", 0.6667, 0.1667, 0.2609], ["H", 0.8333, 0.5, 0.2609], ["H", 0.0, 0.8333, 0.2609], ["H", 1.0, 0.3333, 0.2609], ["O", 0.6737, 0.8368, 0.6467], ["Zr", 0.5149, 0.807, 0.7588], ["O", 0.1695, 0.1606, 0.6977], ["O", 0.3188, 0.1517, 0.6493], ["O", 0.0543, 0.8649, 0.8595], ["N", 0.0223, 0.117, 0.9096], ["O", 0.7715, 0.5606, 0.7511], ["Zr", 0.8092, 0.3516, 0.9343], ["N", 0.4105, 0.7951, 0.721], ["Zr", 0.1718, 0.9582, 0.675], ["N", 0.693, 0.2719, 0.7515], ["N", 0.2661, 0.1077, 0.9594], ["Zr", 0.3666, 0.5184, 0.9373], ["O", 0.3356, 0.0171, 0.7048], ["N", 0.6506, 0.8497, 0.9587], ["N", 0.9239, 0.2736, 0.7872], ["O", 0.6993, 0.5487, 0.8088], ["Zr", 0.1146, 0.6466, 0.9375], ["O", 0.7455, 0.3286, 0.8272], ["Zr", 0.3881, 0.8486, 0.8198], ["Zr", 0.8369, 0.3202, 0.6718], ["O", 0.8716, 0.5875, 0.854], ["O", 0.9609, 0.5378, 0.7972], ["La", 0.944, 0.7414, 0.8154], ["O", 0.1142, 0.4882, 0.9102], ["Zr", 0.5997, 0.0436, 0.8765], ["Zr", 0.1095, 0.975, 0.9339], ["O", 0.4981, 0.4684, 0.6464], ["Zr", 0.0634, 0.2915, 0.9295], ["O", 0.4899, 0.0054, 0.9608], ["N", 0.6985, 0.6562, 0.6991], ["La", 0.1574, 0.1824, 0.8674], ["O", 0.1464, 0.7454, 0.7007], ["O", 0.8874, 0.9481, 0.7909], ["O", 0.9986, 0.1553, 0.746], ["O", 0.9719, 0.1317, 0.832], ["O", 0.2604, 0.9389, 0.813], ["O", 0.8349, 0.9811, 0.6943], ["O", 0.6779, 0.2393, 0.9], ["O", 0.2569, 0.0726, 0.897], ["Zr", 0.6763, 0.4942, 0.67], ["Zr", 0.525, 0.1907, 0.7231], ["La", 0.5792, 0.9144, 0.685], ["O", 0.9829, 0.4853, 0.9628], ["O", 0.6518, 0.1516, 0.6968], ["O", 0.7665, 0.8082, 0.8444], ["Zr", 0.3344, 0.1206, 0.7911], ["N", 0.9538, 0.2859, 0.7014], ["La", 0.4528, 0.1617, 0.9314], ["O", 0.8881, 0.8376, 0.9165], ["O", 0.4464, 0.0332, 0.8514], ["O", 0.982, 0.8367, 0.6993], ["O", 0.8157, 0.6597, 0.6438], ["O", 0.4346, 0.6725, 0.9046], ["Zr", 0.5912, 0.5265, 0.7321], ["Zr", 0.8276, 0.1956, 0.7404], ["O", 0.243, 0.2204, 0.8164], ["O", 0.8359, 0.4864, 0.693], ["Zr", 0.2482, 0.9002, 0.8721], ["Zr", 0.2597, 0.5552, 0.8711], ["O", 0.4232, 0.3364, 0.7535], ["Zr", 0.9994, 0.1563, 0.6745], ["O", 0.8971, 0.5463, 0.9165], ["O", 0.5871, 0.9178, 0.7973], ["O", 0.1199, 0.7904, 0.9075], ["N", 0.8616, 0.1942, 0.9508], ["O", 0.6635, 0.9324, 0.9034], ["N", 0.3092, 0.7278, 0.7806], ["La", 0.6404, 0.422, 0.8534], ["O", 0.1745, 0.1047, 0.7649], ["Zr", 0.4922, 0.8516, 0.9366], ["O", 0.0628, 0.7961, 0.753], ["Zr", 0.759, 0.9592, 0.8238], ["O", 0.6981, 0.9799, 0.7409], ["N", 0.0101, 0.9897, 0.6497], ["O", 0.3614, 0.6959, 0.6508], ["Zr", 0.2291, 0.2914, 0.7378], ["N", 0.2093, 0.3944, 0.7733], ["O", 0.3193, 0.4426, 0.7061], ["La", 0.9102, 0.9219, 0.7409], ["O", 0.6849, 0.3378, 0.6455], ["O", 0.1743, 0.3226, 0.65], ["O", 0.1134, 0.8045, 0.9616], ["O", 0.5587, 0.8658, 0.8503], ["O", 0.1985, 0.3618, 0.962], ["Zr", 0.7392, 0.4033, 0.7866], ["N", 0.4319, 0.5542, 0.8503], ["Zr", 0.5906, 0.7123, 0.8723], ["Zr", 0.912, 0.3023, 0.8299], ["O", 0.4224, 0.9481, 0.905], ["O", 0.7631, 0.1211, 0.8491], ["O", 0.6623, 0.3301, 0.9601], ["O", 0.1895, 0.8486, 0.6453], ["O", 0.2733, 0.3816, 0.9035], ["Zr", 0.824, 0.9711, 0.9327], ["N", 0.2612, 0.7297, 0.854], ["O", 0.5471, 0.6438, 0.7606], ["O", 0.4051, 0.0452, 0.7579], ["O", 0.106, 0.3997, 0.8486], ["N", 0.3131, 0.6717, 0.9561], ["Zr", 0.2699, 0.8542, 0.7365], ["O", 0.5127, 0.2901, 0.8041], ["O", 0.9714, 0.9871, 0.9633], ["N", 0.5212, 0.353, 0.6996], ["O", 0.0048, 0.4735, 0.6485], ["O", 0.0547, 0.5386, 0.7372], ["La", 0.4306, 0.4676, 0.8008], ["Zr", 0.8287, 0.8232, 0.6683], ["Zr", 0.0595, 0.1783, 0.7914], ["O", 0.501, 0.4947, 0.9594], ["Zr", 0.3459, 0.3226, 0.673], ["O", 0.8465, 0.1651, 0.6467], ["Zr", 0.1198, 0.5273, 0.7757], ["Zr", 0.952, 0.6466, 0.722], ["O", 0.6801, 0.6017, 0.8874], ["Zr", 0.9037, 0.7002, 0.89], ["La", 0.2011, 0.571, 0.685]]}, "structure_after_r2scan": {"lattice_angstrom": [[9.567, 5.524, 0.0], [-9.567, 5.524, 0.0], [0.0, 0.0, 46.181]], "sites_fractional": [["Ga", 0.0043, 0.4974, 0.6098], ["Ga", 0.1673, 0.8295, 0.6069], ["Ga", 0.0059, 0.9976, 0.6096], ["Ga", 0.1698, 0.3324, 0.6096], ["Ga", 0.3373, 0.6694, 0.6118], ["Ga", 0.3338, 0.163, 0.6091], ["Ga", 0.5015, 0.4974, 0.6064], ["Ga", 0.6695, 0.8328, 0.6069], ["Ga", 0.5012, 0.9989, 0.5994], ["Ga", 0.6706, 0.333, 0.6061], ["Ga", 0.8366, 0.6658, 0.6043], ["Ga", 0.8404, 0.1637, 0.6073], ["N", 0.1702, 0.6635, 0.5947], ["N", 0.3349, 0.9999, 0.593], ["N", 0.1702, 0.1667, 0.5944], ["N", 0.3349, 0.5015, 0.5953], ["N", 0.5015, 0.8315, 0.5935], ["N", 0.5008, 0.3282, 0.5934], ["N", 0.666, 0.6648, 0.5927], ["N", 0.8382, 0.9978, 0.5935], ["N", 0.6719, 0.165, 0.5935], ["N", 0.8392, 0.4986, 0.5931], ["N", 0.0038, 0.8331, 0.5927], ["N", 0.0046, 0.3321, 0.594], ["Ga", 0.167, 0.6654, 0.5524], ["Ga", 0.3314, 0.0005, 0.5505], ["Ga", 0.1666, 0.1669, 0.5522], ["Ga", 0.3325, 0.5, 0.5525], ["Ga", 0.4995, 0.8302, 0.5508], ["Ga", 0.4993, 0.3322, 0.5515], ["Ga", 0.6662, 0.6662, 0.5509], ["Ga", 0.8349, 0.9999, 0.5517], ["Ga", 0.6695, 0.1683, 0.5505], ["Ga", 0.8354, 0.5003, 0.5512], ["Ga", 0.0007, 0.8344, 0.5511], ["Ga", 0.0017, 0.334, 0.552], ["N", 0.0, 0.5, 0.5375], ["N", 0.1667, 0.8333, 0.5375], ["N", 0.0, 0.0, 0.5375], ["N", 0.1667, 0.3333, 0.5375], ["N", 0.3333, 0.6667, 0.5375], ["N", 0.3333, 0.1667, 0.5375], ["N", 0.5, 0.5, 0.5375], ["N", 0.6667, 0.8333, 0.5375], ["N", 0.5, 0.0, 0.5375], ["N", 0.6667, 0.3333, 0.5375], ["N", 0.8333, 0.6667, 0.5375], ["N", 0.8333, 0.1667, 0.5375], ["Ga", 0.0, 0.5, 0.4951], ["Ga", 0.1667, 0.8333, 0.4951], ["Ga", 0.0, 0.0, 0.4951], ["Ga", 0.1667, 0.3333, 0.4951], ["Ga", 0.3333, 0.6667, 0.4951], ["Ga", 0.3333, 0.1667, 0.4951], ["Ga", 0.5, 0.5, 0.4951], ["Ga", 0.6667, 0.8333, 0.4951], ["Ga", 0.5, 0.0, 0.4951], ["Ga", 0.6667, 0.3333, 0.4951], ["Ga", 0.8333, 0.6667, 0.4951], ["Ga", 0.8333, 0.1667, 0.4951], ["N", 0.1667, 0.6667, 0.4812], ["N", 0.3333, 1.0, 0.4812], ["N", 0.1667, 0.1667, 0.4812], ["N", 0.3333, 0.5, 0.4812], ["N", 0.5, 0.8333, 0.4812], ["N", 0.5, 0.3333, 0.4812], ["N", 0.6667, 0.6667, 0.4812], ["N", 0.8333, 1.0, 0.4812], ["N", 0.6667, 0.1667, 0.4812], ["N", 0.8333, 0.5, 0.4812], ["N", 0.0, 0.8333, 0.4812], ["N", 1.0, 0.3333, 0.4812], ["Ga", 0.1667, 0.6667, 0.4388], ["Ga", 0.3333, 1.0, 0.4388], ["Ga", 0.1667, 0.1667, 0.4388], ["Ga", 0.3333, 0.5, 0.4388], ["Ga", 0.5, 0.8333, 0.4388], ["Ga", 0.5, 0.3333, 0.4388], ["Ga", 0.6667, 0.6667, 0.4388], ["Ga", 0.8333, 1.0, 0.4388], ["Ga", 0.6667, 0.1667, 0.4388], ["Ga", 0.8333, 0.5, 0.4388], ["Ga", 0.0, 0.8333, 0.4388], ["Ga", 1.0, 0.3333, 0.4388], ["N", 0.0, 0.5, 0.425], ["N", 0.1667, 0.8333, 0.425], ["N", 0.0, 0.0, 0.425], ["N", 0.1667, 0.3333, 0.425], ["N", 0.3333, 0.6667, 0.425], ["N", 0.3333, 0.1667, 0.425], ["N", 0.5, 0.5, 0.425], ["N", 0.6667, 0.8333, 0.425], ["N", 0.5, 0.0, 0.425], ["N", 0.6667, 0.3333, 0.425], ["N", 0.8333, 0.6667, 0.425], ["N", 0.8333, 0.1667, 0.425], ["Ga", 0.0, 0.5, 0.3826], ["Ga", 0.1667, 0.8333, 0.3826], ["Ga", 0.0, 0.0, 0.3826], ["Ga", 0.1667, 0.3333, 0.3826], ["Ga", 0.3333, 0.6667, 0.3826], ["Ga", 0.3333, 0.1667, 0.3826], ["Ga", 0.5, 0.5, 0.3826], ["Ga", 0.6667, 0.8333, 0.3826], ["Ga", 0.5, 0.0, 0.3826], ["Ga", 0.6667, 0.3333, 0.3826], ["Ga", 0.8333, 0.6667, 0.3826], ["Ga", 0.8333, 0.1667, 0.3826], ["N", 0.1667, 0.6667, 0.3687], ["N", 0.3333, 1.0, 0.3687], ["N", 0.1667, 0.1667, 0.3687], ["N", 0.3333, 0.5, 0.3687], ["N", 0.5, 0.8333, 0.3687], ["N", 0.5, 0.3333, 0.3687], ["N", 0.6667, 0.6667, 0.3687], ["N", 0.8333, 1.0, 0.3687], ["N", 0.6667, 0.1667, 0.3687], ["N", 0.8333, 0.5, 0.3687], ["N", 0.0, 0.8333, 0.3687], ["N", 1.0, 0.3333, 0.3687], ["H", 0.3333, 1.0, 0.3467], ["H", 0.1667, 0.1667, 0.3467], ["H", 0.3333, 0.5, 0.3467], ["H", 0.5, 0.8333, 0.3467], ["H", 0.6667, 0.6667, 0.3467], ["H", 0.6667, 0.1667, 0.3467], ["H", 0.8333, 0.5, 0.3467], ["H", 0.0, 0.8333, 0.3467], ["H", 1.0, 0.3333, 0.3467], ["Ga", 0.998, 0.4998, 0.0025], ["Ga", 0.1623, 0.8346, 0.0003], ["Ga", 0.9949, 0.0032, 0.0022], ["Ga", 0.1692, 0.3382, 0.002], ["Ga", 0.3293, 0.671, 0.998], ["Ga", 0.3192, 0.1584, 0.9974], ["Ga", 0.4988, 0.4991, 0.9994], ["Ga", 0.6622, 0.8378, 0.9986], ["Ga", 0.4974, 0.0021, 0.0006], ["Ga", 0.661, 0.332, 0.0003], ["Ga", 0.8327, 0.6705, 0.007], ["Ga", 0.8355, 0.1713, 0.9942], ["N", 0.1634, 0.6679, 0.0143], ["N", 0.3289, 0.999, 0.0142], ["N", 0.1631, 0.169, 0.0147], ["N", 0.3362, 0.5071, 0.0139], ["N", 0.4947, 0.8339, 0.0141], ["N", 0.4924, 0.3285, 0.0127], ["N", 0.6642, 0.6689, 0.0135], ["N", 0.8281, 0.0054, 0.0136], ["N", 0.6697, 0.1696, 0.0126], ["N", 0.8284, 0.5, 0.0143], ["N", 0.9981, 0.8368, 0.0155], ["N", 0.9979, 0.3325, 0.0137], ["Ga", 0.1678, 0.6675, 0.0562], ["Ga", 0.3332, 0.0003, 0.0559], ["Ga", 0.1672, 0.1672, 0.0564], ["Ga", 0.3339, 0.502, 0.0559], ["Ga", 0.4987, 0.8331, 0.0558], ["Ga", 0.498, 0.3318, 0.0554], ["Ga", 0.6644, 0.6674, 0.0565], ["Ga", 0.8318, 0.0016, 0.0555], ["Ga", 0.6682, 0.1664, 0.0552], ["Ga", 0.8324, 0.4985, 0.0571], ["Ga", 0.0017, 0.8352, 0.0575], ["Ga", 0.9987, 0.3312, 0.0559], ["N", 0.0, 0.5, 0.0701], ["N", 0.1667, 0.8333, 0.0701], ["N", 0.0, 0.0, 0.0701], ["N", 0.1667, 0.3333, 0.0701], ["N", 0.3333, 0.6667, 0.0701], ["N", 0.3333, 0.1667, 0.0701], ["N", 0.5, 0.5, 0.0701], ["N", 0.6667, 0.8333, 0.0701], ["N", 0.5, 0.0, 0.0701], ["N", 0.6667, 0.3333, 0.0701], ["N", 0.8333, 0.6667, 0.0701], ["N", 0.8333, 0.1667, 0.0701], ["Ga", 0.0, 0.5, 0.1125], ["Ga", 0.1667, 0.8333, 0.1125], ["Ga", 0.0, 0.0, 0.1125], ["Ga", 0.1667, 0.3333, 0.1125], ["Ga", 0.3333, 0.6667, 0.1125], ["Ga", 0.3333, 0.1667, 0.1125], ["Ga", 0.5, 0.5, 0.1125], ["Ga", 0.6667, 0.8333, 0.1125], ["Ga", 0.5, 0.0, 0.1125], ["Ga", 0.6667, 0.3333, 0.1125], ["Ga", 0.8333, 0.6667, 0.1125], ["Ga", 0.8333, 0.1667, 0.1125], ["N", 0.1667, 0.6667, 0.1263], ["N", 0.3333, 1.0, 0.1263], ["N", 0.1667, 0.1667, 0.1263], ["N", 0.3333, 0.5, 0.1263], ["N", 0.5, 0.8333, 0.1263], ["N", 0.5, 0.3333, 0.1263], ["N", 0.6667, 0.6667, 0.1263], ["N", 0.8333, 1.0, 0.1263], ["N", 0.6667, 0.1667, 0.1263], ["N", 0.8333, 0.5, 0.1263], ["N", 0.0, 0.8333, 0.1263], ["N", 1.0, 0.3333, 0.1263], ["Ga", 0.1667, 0.6667, 0.1687], ["Ga", 0.3333, 1.0, 0.1687], ["Ga", 0.1667, 0.1667, 0.1687], ["Ga", 0.3333, 0.5, 0.1687], ["Ga", 0.5, 0.8333, 0.1687], ["Ga", 0.5, 0.3333, 0.1687], ["Ga", 0.6667, 0.6667, 0.1687], ["Ga", 0.8333, 1.0, 0.1687], ["Ga", 0.6667, 0.1667, 0.1687], ["Ga", 0.8333, 0.5, 0.1687], ["Ga", 0.0, 0.8333, 0.1687], ["Ga", 1.0, 0.3333, 0.1687], ["N", 0.0, 0.5, 0.1826], ["N", 0.1667, 0.8333, 0.1826], ["N", 0.0, 0.0, 0.1826], ["N", 0.1667, 0.3333, 0.1826], ["N", 0.3333, 0.6667, 0.1826], ["N", 0.3333, 0.1667, 0.1826], ["N", 0.5, 0.5, 0.1826], ["N", 0.6667, 0.8333, 0.1826], ["N", 0.5, 0.0, 0.1826], ["N", 0.6667, 0.3333, 0.1826], ["N", 0.8333, 0.6667, 0.1826], ["N", 0.8333, 0.1667, 0.1826], ["Ga", 0.0, 0.5, 0.225], ["Ga", 0.1667, 0.8333, 0.225], ["Ga", 0.0, 0.0, 0.225], ["Ga", 0.1667, 0.3333, 0.225], ["Ga", 0.3333, 0.6667, 0.225], ["Ga", 0.3333, 0.1667, 0.225], ["Ga", 0.5, 0.5, 0.225], ["Ga", 0.6667, 0.8333, 0.225], ["Ga", 0.5, 0.0, 0.225], ["Ga", 0.6667, 0.3333, 0.225], ["Ga", 0.8333, 0.6667, 0.225], ["Ga", 0.8333, 0.1667, 0.225], ["N", 0.1667, 0.6667, 0.2388], ["N", 0.3333, 1.0, 0.2388], ["N", 0.1667, 0.1667, 0.2388], ["N", 0.3333, 0.5, 0.2388], ["N", 0.5, 0.8333, 0.2388], ["N", 0.5, 0.3333, 0.2388], ["N", 0.6667, 0.6667, 0.2388], ["N", 0.8333, 1.0, 0.2388], ["N", 0.6667, 0.1667, 0.2388], ["N", 0.8333, 0.5, 0.2388], ["N", 0.0, 0.8333, 0.2388], ["N", 1.0, 0.3333, 0.2388], ["H", 0.3333, 1.0, 0.2609], ["H", 0.1667, 0.1667, 0.2609], ["H", 0.3333, 0.5, 0.2609], ["H", 0.5, 0.8333, 0.2609], ["H", 0.6667, 0.6667, 0.2609], ["H", 0.6667, 0.1667, 0.2609], ["H", 0.8333, 0.5, 0.2609], ["H", 0.0, 0.8333, 0.2609], ["H", 1.0, 0.3333, 0.2609], ["O", 0.6722, 0.8417, 0.6464], ["Zr", 0.5072, 0.8005, 0.7596], ["O", 0.1745, 0.1595, 0.6967], ["O", 0.3224, 0.148, 0.6493], ["O", 0.0578, 0.8716, 0.8589], ["N", 0.0262, 0.1139, 0.9104], ["O", 0.7637, 0.563, 0.7482], ["Zr", 0.8151, 0.3575, 0.9337], ["N", 0.4036, 0.7906, 0.7215], ["Zr", 0.167, 0.9517, 0.6763], ["N", 0.7006, 0.2707, 0.7515], ["N", 0.2697, 0.11, 0.9585], ["Zr", 0.3655, 0.5194, 0.9374], ["O", 0.3356, 0.0211, 0.7062], ["N", 0.6505, 0.8502, 0.9589], ["N", 0.9338, 0.2683, 0.7854], ["O", 0.7041, 0.5533, 0.8075], ["Zr", 0.113, 0.6503, 0.9363], ["O", 0.7558, 0.3333, 0.8248], ["Zr", 0.3915, 0.841, 0.8213], ["Zr", 0.8381, 0.3197, 0.6734], ["O", 0.8802, 0.5919, 0.8529], ["O", 0.962, 0.5356, 0.7933], ["La", 0.9571, 0.7471, 0.8137], ["O", 0.1111, 0.4857, 0.9109], ["Zr", 0.6045, 0.0441, 0.8765], ["Zr", 0.1117, 0.9778, 0.9329], ["O", 0.5008, 0.4659, 0.6458], ["Zr", 0.0644, 0.2898, 0.9293], ["O", 0.4906, 0.0063, 0.9608], ["N", 0.6842, 0.6542, 0.6969], ["La", 0.1563, 0.1815, 0.8668], ["O", 0.1462, 0.7581, 0.7], ["O", 0.8906, 0.9364, 0.7923], ["O", 0.9968, 0.1336, 0.7456], ["O", 0.9718, 0.1273, 0.8316], ["O", 0.2589, 0.9295, 0.8149], ["O", 0.8307, 0.9821, 0.6942], ["O", 0.6831, 0.2431, 0.8994], ["O", 0.2632, 0.0778, 0.8962], ["Zr", 0.6819, 0.4958, 0.6695], ["Zr", 0.5268, 0.1937, 0.7249], ["La", 0.5776, 0.9148, 0.6862], ["O", 0.9817, 0.4929, 0.9628], ["O", 0.6551, 0.1515, 0.6975], ["O", 0.7728, 0.809, 0.8472], ["Zr", 0.3408, 0.1158, 0.793], ["N", 0.9615, 0.2886, 0.7023], ["La", 0.4578, 0.1658, 0.9303], ["O", 0.889, 0.8372, 0.9166], ["O", 0.4525, 0.0322, 0.8506], ["O", 0.9709, 0.8328, 0.7007], ["O", 0.8177, 0.6643, 0.6436], ["O", 0.4371, 0.6725, 0.9048], ["Zr", 0.5705, 0.5223, 0.7287], ["Zr", 0.831, 0.1903, 0.7409], ["O", 0.2439, 0.2133, 0.8172], ["O", 0.8438, 0.4928, 0.6925], ["Zr", 0.2521, 0.9056, 0.871], ["Zr", 0.259, 0.5502, 0.8712], ["O", 0.432, 0.3193, 0.7516], ["Zr", 0.0026, 0.1568, 0.6754], ["O", 0.9017, 0.5524, 0.9158], ["O", 0.5883, 0.9081, 0.7982], ["O", 0.1219, 0.798, 0.907], ["N", 0.8664, 0.1979, 0.9511], ["O", 0.667, 0.9354, 0.9042], ["N", 0.3096, 0.7148, 0.783], ["La", 0.6502, 0.4203, 0.8527], ["O", 0.1857, 0.1014, 0.7662], ["Zr", 0.4927, 0.8531, 0.9365], ["O", 0.0619, 0.7919, 0.7547], ["Zr", 0.7607, 0.9532, 0.8248], ["O", 0.6941, 0.9723, 0.7417], ["N", 0.0093, 0.9883, 0.6503], ["O", 0.3581, 0.6958, 0.6509], ["Zr", 0.2305, 0.2744, 0.738], ["N", 0.2136, 0.3844, 0.7718], ["O", 0.3397, 0.4402, 0.7082], ["La", 0.8752, 0.8953, 0.7417], ["O", 0.6915, 0.3376, 0.6454], ["O", 0.1785, 0.3235, 0.6505], ["O", 0.1142, 0.8041, 0.9617], ["O", 0.5641, 0.864, 0.8515], ["O", 0.1982, 0.3624, 0.9623], ["Zr", 0.7421, 0.4121, 0.7851], ["N", 0.4315, 0.5522, 0.8499], ["Zr", 0.5905, 0.7058, 0.8727], ["Zr", 0.915, 0.2973, 0.828], ["O", 0.4285, 0.9541, 0.9049], ["O", 0.7629, 0.1204, 0.8479], ["O", 0.6664, 0.3319, 0.9596], ["O", 0.1846, 0.8475, 0.6454], ["O", 0.2712, 0.3829, 0.9035], ["Zr", 0.8249, 0.9688, 0.9329], ["N", 0.2651, 0.7299, 0.8561], ["O", 0.5476, 0.6441, 0.7603], ["O", 0.4099, 0.0376, 0.7596], ["O", 0.1045, 0.3979, 0.8485], ["N", 0.3141, 0.673, 0.9559], ["Zr", 0.2675, 0.8561, 0.7365], ["O", 0.5147, 0.2917, 0.8054], ["O", 0.9722, 0.9825, 0.9635], ["N", 0.5294, 0.3509, 0.6978], ["O", 0.0082, 0.4744, 0.6492], ["O", 0.0773, 0.5568, 0.7357], ["La", 0.4331, 0.4641, 0.8008], ["Zr", 0.8234, 0.8238, 0.6685], ["Zr", 0.0604, 0.1649, 0.7908], ["O", 0.5009, 0.4976, 0.9596], ["Zr", 0.3523, 0.3192, 0.6728], ["O", 0.8535, 0.1702, 0.6473], ["Zr", 0.1251, 0.5207, 0.7744], ["Zr", 0.9531, 0.6464, 0.7232], ["O", 0.6819, 0.596, 0.8872], ["Zr", 0.9066, 0.7059, 0.8884], ["La", 0.2029, 0.5732, 0.6861]]}, "definitions": "The barrier for holes is the channel's valence edge less the insulator's, and that for electrons is the insulator's conduction edge less the channel's. By our own rule, the glass's valence edge passes over one filled level for every 20 anions, which in oxides usually puts it 0.2 to 0.7 eV under the highest, and with nitrogen can put it further. Its conduction edge passes over up to as many empty levels that are spread over fewer than ten atoms.", "run_times": ["r²SCAN and HSE06 on the channel's crystal (4 atoms): 11 s on 16 vCPUs (Intel Xeon).", "melt, quench and vibrations of the glass with PET-MAD, 6 runs (98 atoms): 1,584 to 4,867 s each on 4 vCPUs (AMD EPYC).", "r²SCAN relaxation of the glass in the DFT code, 6 runs (98 atoms): 214 to 566 s each on 16 vCPUs (Intel Xeon).", "levels of the glass in the DFT code, once with HSE06 and twice with dielectric-dependent PBE0, 6 runs (98 atoms): 334 to 629 s each on 16 vCPUs (Intel Xeon).", "melt and quench of the insulator on the channel with PET-MAD, 10 runs (285 atoms): 766 to 1,573 s each on 16 vCPUs (AMD EPYC, Intel Xeon).", "r²SCAN relaxation of the stack in the DFT code, 10 runs (375 atoms): 398 to 1,068 s each on 16 vCPUs (Intel Xeon)."]}